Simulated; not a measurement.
{"formula": "Ba2RuO5", "space_group": "P4/mmm", "property": "altermagnetism and spin splitting", "method": {"name": "r²SCAN", "program": "dft", "known_error": "Its classing of a given order agreed with a second analysis for all 137 antiferromagnets in our tests, so it is as sure as the calculated order and structure."}, "notes": ["These values belong to the calculated collinear order, which may well not be the real one, and another order would have others.", "The remaining notes are on the crystal's structure and ground state.", "Without a U, r²SCAN can turn an insulating oxide or halide with moments into a metal.", "r²SCAN can give a metal moments that are too large, or that the real one lacks, and can choose the wrong order."], "caution": "The crystal's structure or ground state is in some doubt; see the notes after the results.", "structure": {"cell": {"a": 5.884, "c": 3.845}, "sites": [["Ba", "2e", 0, 0.5, 0.5], ["Ru", "1a", 0, 0, 0], ["O", "1b", 0, 0, 0.5], ["O", "4j", 0.2277, 0.2277, 0]], "relaxed_in": "r²SCAN", "starting_structure": "a calculated one from the Open Quantum Materials Database"}, "values": {"is_altermagnet": false, "largest_spin_moment_within_a_sphere_μB": 0.91}, "ground_state": {"method": "r²SCAN", "program": "dft", "energy_above_hull_meV_per_atom": 72, "magnetic_order": "antiferromagnetic"}, "notes_on_the_results": {"notes": ["In the calculated order, spins are opposed in all of the Ru–Ru pairs at 3.84 Å. The real crystal's pattern can be another.", "It isn't an altermagnet, since a translation takes one spin's atoms to the other's, which makes the two spins' bands the same at every k-point. None of the orders that were searched is one.", "The remaining notes are on the crystal's structure and ground state.", "The ground state leaves out spin–orbit coupling, which is strong on Ru, and can change or remove the moments, and with them the order and any gap."]}}